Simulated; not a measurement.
{"formula": "Cu3Sn", "space_group": "Pmmn", "property": "Seebeck coefficient against doping and temperature", "of": {"carriers": "holes"}, "method": {"name": "Boltzmann equation at a constant relaxation time, on r²SCAN's bands with spin–orbit coupling", "program": "The DFT code and BoltzTraP2 26.3.1", "known_error": "In our tests on six undoped semimetals at 300 K, it had the wrong sign in four, and missed the measured coefficients by 9 to 177 μV/K. In later tests with the DFT code on ScAs and WSi₂, whose bands overlap by over 1 eV, it had the right signs, and missed their small coefficients by up to 7 μV/K. Our only test on a doped crystal whose bands overlap by over 0.1 eV in r²SCAN was Cu₃SbSe₄, which is really a semiconductor, and there it missed measured coefficients by up to 340 μV/K."}, "notes": ["Each mass is that of one parabolic band with as many holes and the same conductivity or Seebeck coefficient. Those are of the holes alone, and count the undoped crystal's own among them. The Seebeck mass is null where no such band was found.", "The values without an axis are for grains of all orientations side by side.", "While one sign of carrier conducts, the coefficient depends on how the relaxation time changes with energy, and not on its length. The second set of values has scattering in proportion to the density of states, which in doped crystals missed measurements by more, nearly always falling short, and sometimes had the wrong sign. Among undoped semimetals it had the measured sign in CoSi, NbP, NbAs, TaAs and ScAs, but on r²SCAN's bands not in Fe₂VAl.", "Doping only moves the Fermi level in the static crystal's bands, which is crude at 10²¹ per cm³. Phonon drag and polarons are left out, and whether the crystal can be so doped or so heated isn't calculated.", "The remaining notes are on the crystal's structure and ground state.", "r²SCAN puts grey tin, the reference for Sn, about 0.1 eV per atom too far below white tin, the metal (against the real difference in Mehl et al., arXiv:2010.07168). So a metal's formation energy can be about 0.1 eV too high for each Sn atom, as our fit to measured intermetallics also finds, with a wide scatter. That changes its energy above the hull only where elemental Sn is a competing phase."], "caution": "Some of these results are doubtful; see the notes after them.", "values": {"seebeck_coefficient_microvolt_per_K": null}, "structure": {"origin_choice": 2, "cell": {"a": 4.288, "b": 5.46, "c": 4.792}, "sites": [["Cu", "2a", 0.25, 0.25, 0.201], ["Cu", "4e", 0.25, 0.503, 0.6553], ["Sn", "2b", 0.25, 0.75, 0.1578]], "relaxed_in": "r²SCAN", "starting_structure": "a calculated one from the Materials Project"}, "ground_state": {"method": "r²SCAN", "program": "dft", "energy_above_hull_meV_per_atom": 32, "magnetic_order": "none"}, "notes_on_the_results": {"notes": ["The interpolation misses further points by about 25 meV and puts a band edge 180 meV beyond every calculated level, which is more than our check allows. So the figures are only a guide, and aren't counted as this crystal's values.", "The undoped crystal's own electrons and holes change the coefficient by 10 μV/K or more up to 10²¹ per cm³ at 300 K, up to 10²¹ at 600 K and up to 10²¹ at 900 K, and the second set's often at heavier doping and lower temperature too. Those values hang on the overlap, and on giving electrons and holes the same relaxation time. r²SCAN can close a real gap.", "The bands have an overlap of 3.96 eV, against an overlap of 3.94 eV without spin–orbit coupling. A narrow gap or an overlap can change much with the method, and these results with it.", "Within 0.3 eV of their top, the valence bands have maxima at a point near k = (0.08, 0.5, 0.31) (4 valleys) and at a point near k = (0, 0.33, 0.38) (4 valleys, 0.15 eV lower). Here k is in the reciprocal axes of the conventional cell. Valleys with a barrier of under 15 meV between them count as one.", "BoltzTraP2 interpolated the bands from 841 k-points that symmetry leaves distinct, and misses further points in and around the overlap by about 25 meV.", "If the real crystal has a gap, even HSE06 may leave it too narrow or closed, since the structure was relaxed without one, which can move the bonds that set it.", "The undoped values hang on the overlap, and the coefficient above all on the assumption that electrons and holes have the same relaxation time. At 300, 600 and 900 K the two sets disagree even in its sign, so the bands alone don't settle it.", "The highest power factor is sought among the dopings of 10¹⁷ to 10²¹ per cm³ that give the coefficient the carriers' own sign, and leave the Fermi level within 0.5 eV of the overlap. At 300, 600 and 900 K it is still rising at one of those limits. At 300, 600 and 900 K its coefficient is under 100 μV/K in size, so the carriers' own conduction of heat would leave a poor thermoelectric.", "The remaining notes are on the crystal's structure and ground state.", "Another structure of this formula, one from the Materials Project in space group P6_3/mmc, lies 5 meV per atom below the crystal."]}, "run_times": {"this_property": ["r²SCAN+SOC single point with band energies, 5 runs (8 atoms, 448 k-points): from 21 s (bands at 72 k-points) to 58 s (bands at 138 k-points) on 16 vCPUs, summing to 3.3 min.", "BoltzTraP2, band interpolation and Boltzmann transport (8 atoms, 23 bands, 841 irreducible k-points): 48 s on 4 vCPUs (AMD EPYC).", "BoltzTraP2, band interpolation and search for valleys (8 atoms, 23 bands, 841 irreducible k-points): 32 s on 4 vCPUs (AMD EPYC).", "Together these used 58 vCPU-minutes."]}}